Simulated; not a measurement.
{"formula": "Sr2CuO2Br", "space_group": "R-3m", "property": "point defect", "of": {"defect": "N on O's site"}, "method": {"name": "r²SCAN supercell at one k-point, searched from several starting structures in PBEsol, corrected for its size, and set against HSE06's band edges", "program": "VASP 6.6.1, with our DFT code for the band edges and the permittivity, and pydefect 0.10.1 for the correction", "known_error": "Twenty-four acceptors' levels were 0.26 eV from measured ones on average, and mostly too deep; formation energies were 0.5 eV off for Schottky and Frenkel pairs, nearly all in halides, and a like calculation of neutral oxygen vacancies was 0.8 eV off."}, "notes": ["Charges from +1 to −1 were calculated, in a supercell of 48 atoms whose images lie 10.7 Å apart. There, at one mean-value k-point, away from Γ, VASP relaxed eight defect structures with PBEsol, and then, with r²SCAN, the best at each charge that the defect held. A relaxation stops, often at its first step in the second functional, once it is predicted to gain under 4 meV more in the first or 8 meV in the second, and that gain is counted. One that runs out of steps may have up to 50 meV left. The size correction (after Kumagai and Oba) uses a static permittivity of 7.4.", "Br₂, N₂ and O₂ are taken as no richer than at 1000 K and 1 bar, and all else is at 0 K.", "The remaining notes are on the crystal's structure and ground state.", "r²SCAN puts Cu's and Ag's filled d levels too high, so such a compound's gap is typically 0.8 to 1.5 eV too narrow, and can close."], "caution": "Some of these results are doubtful; see the notes after them.", "values": {"host_band_gap_eV": 4.18, "stable_charges": [1, 0, -1], "transition_levels": [{"charges": "+1/0", "above_valence_band_eV": 1.05, "below_conduction_band_eV": 3.13}, {"charges": "0/-1", "above_valence_band_eV": 2.38, "below_conduction_band_eV": 1.8}], "formation_energy_with_fermi_level_at_valence_band_top_eV": {"+1": 2.54, "0": 3.59, "-1": 5.97}, "formation_energy_with_fermi_level_in_mid_gap_eV": 3.59, "growth_for_these_energies": {"favours_the_defect": "most", "chemical_potentials_from_elements_at_0_K_eV": {"N": -1.03, "O": -2.06}, "in_equilibrium_with": ["elemental Cu", "N₂ gas at 1000 K and 1 bar", "solid SrO from the Materials Project", "solid Sr₄OBr₆ from the Materials Project"]}, "unpaired_electrons": {"+1": 2, "0": 1, "-1": 0}, "capture_of_a_carrier": {"charge_before": -1, "captures": "hole", "zero_phonon_line_eV": 2.38, "relaxation_energy_eV": 0.51, "mean_phonon_energy_meV": 46, "huang_rhys_factor": 11.1, "classical_barrier_to_nonradiative_capture_eV": 1.74, "emission_peak_if_radiative_eV": 1.88, "emission_width_at_300_K_eV": 0.43}}, "structure": {"cell": {"a": 4.043, "c": 28.322}, "sites": [["Sr", "6c", 0, 0, 0.2475], ["Cu", "3a", 0, 0, 0], ["O", "6c", 0, 0, 0.0633], ["Br", "3b", 0, 0, 0.5]], "relaxed_in": "r²SCAN", "starting_structure": "a measured one from the Crystallography Open Database"}, "ground_state": {"method": "r²SCAN", "program": "our DFT code", "energy_above_hull_meV_per_atom": 0, "magnetic_order": "none"}, "notes_on_the_results": {"notes": ["Aligned by the mean electrostatic potential, HSE06's valence-band top lies 1.10 eV below r²SCAN's, and its conduction-band bottom 0.23 eV above r²SCAN's, whose gap is 2.85 eV with the supercell's settings. Unless it is said below, a deep level stays put while those edges move, so its depth changes by that edge's shift.", "At a charge of −1, it has 1 Cu at 1.76 Å and 3 Sr at 2.42 Å, where O had 1 Cu at 1.79 Å and 3 Sr at 2.42 Å. At a charge of 0, with one unpaired electron and 85% of the atoms' spin on one N and one Cu, it has 1 Cu at 1.74 Å and 3 Sr at 2.46 to 2.52 Å, where O had 1 Cu at 1.79 Å and 3 Sr at 2.42 Å. At a charge of +1, with two unpaired electrons and 70% of the atoms' spin on one N and one Cu, it has 1 Cu at 1.72 Å and 3 Sr at 2.56 to 2.59 Å, where O had 1 Cu at 1.79 Å and 3 Sr at 2.42 Å.", "At a charge of −1 the defect can capture a hole from the valence-band top, which frees 2.38 eV. The atoms then move, by 2.2 amu^½ Å in mass-weighted distance, and give 0.51 eV to phonons, so the emission peaks at 1.88 eV. Of that relaxation, 0.27 eV is the correction for the cell's size, mostly for the ions' polarisation beyond it. The motion and its forces are only those within the cell. By the forces that set off that motion, the phonons' mean energy is 46 meV, and so the Huang–Rhys factor is 11. That makes the band 0.36 eV wide at half its height in the cold, and 0.43 eV at 300 K. The two states' parabolas cross 1.7 eV up, which is the classical barrier to capture without light. Any error in HSE06's gap passes into these energies. Stiff modes rule the phonons' mean energy, so the Huang–Rhys factor is a lower bound. The hole is taken from its band's edge, though by this method it first traps itself in this crystal, by 0.50 eV, which would lower the zero-phonon line by as much. In our tests in GaN, this method's emission peaks were 0.15 to 0.9 eV too low.", "The level (+1/0) lies inside r²SCAN's own valence band, and would leave the gap if it moved with that edge to HSE06's. Each charge's spin was chosen at a k-point that splits degenerate levels, and in PBEsol unless another came close there, so a higher one may be the true one. Only the nearest neighbours are listed, so longer bonds may be left out. HSE06 often makes so wide a gap too narrow, by a few tenths of an eV or, in the widest, by over 2 eV, so levels may lie further from one edge or both than is given, and one just inside the true gap may be missed. The edges' error also passes into the formation energies of charged states, and of those with a shallow or localised carrier."]}, "run_times": {"this_property": ["Our DFT code, r²SCAN single point (6 atoms, 100 k-points): 4 s on 4 vCPUs (AMD EPYC).", "Our DFT code, HSE06 single point with band energies (6 atoms, 100 k-points, bands at 1 k-point): 21 s on 16 vCPUs (AMD EPYC).", "Our DFT code, r²SCAN single point with band energies (6 atoms, 144 k-points, bands at 4 k-points): 4 s on 4 vCPUs (AMD EPYC).", "Our DFT code, r²SCAN DFPT Γ-point phonons, permittivity and Born charges with their ground state (6 atoms, 121 k-points, further k-points of its own for the field's response): 15 s on 16 vCPUs (AMD EPYC).", "pydefect, finite-size charge corrections, 14 runs: 2 to 3 s each on 4 vCPUs (AMD EPYC), summing to 39 s.", "Its runs, timed or not, include those on the perfect crystal, and any on an element, but not those behind its hull of competing phases."]}}